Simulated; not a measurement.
{"formula": "Rb2MgMnCl6", "space_group": "R-3m", "property": "altermagnetism and spin splitting", "method": {"name": "r²SCAN+U+rVV10 (U = 1.7 eV on Mn)", "program": "dft", "known_error": "Its classing of a given order agreed with a second analysis for all 137 antiferromagnets in our tests, so it is as sure as the calculated order and structure."}, "notes": ["These values belong to the calculated collinear order, which may well not be the real one, and another order would have others.", "The remaining notes are on the crystal's structure and ground state.", "In our tests on five chlorides and bromides, the gap in r²SCAN with a U was up to 1.5 eV too narrow.", "r²SCAN+U+rVV10 can choose the wrong magnetic order, or give one to a crystal that really has none."], "structure": {"cell": {"a": 7.059, "c": 35.593}, "sites": [["Rb", "6c", 0, 0, 0.1256], ["Rb", "6c", 0, 0, 0.291], ["Mg", "6c", 0, 0, 0.4131], ["Mn", "3a", 0, 0, 0], ["Mn", "3b", 0, 0, 0.5], ["Cl", "18h", 0.1624, 0.8376, 0.4564], ["Cl", "18h", 0.167, 0.833, 0.0409]], "relaxed_in": "r²SCAN+U+rVV10 (U = 1.7 eV on Mn)", "starting_structure": "a calculated one from the Alexandria database"}, "values": {"is_altermagnet": false, "largest_spin_moment_within_a_sphere_μB": 4.47}, "ground_state": {"method": "r²SCAN+U+rVV10", "program": "dft", "energy_above_hull_meV_per_atom": 5, "magnetic_order": "antiferromagnetic"}, "notes_on_the_results": {"notes": ["In the calculated order, spins are opposed in 2/3 of the Mn1–Mn1 pairs at 7.06 Å and in 2/3 of the Mn2–Mn2 pairs at 7.06 Å. An element's sites are numbered as they come in the structure. The real crystal's pattern can be another.", "It isn't an altermagnet, since a translation takes one spin's atoms to the other's, which makes the two spins' bands the same at every k-point. None of the orders that were searched is one.", "The remaining notes are on the crystal's structure and ground state.", "The spins lie 7.1 Å or more apart and hardly couple, so they would be paramagnetic at all but the lowest temperatures."]}}